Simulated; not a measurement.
{"material": "amorphous As₂₇Si₂₃Se₅₀", "nominal_atomic_percent": {"As": 27.0, "Se": 50.0, "Si": 23.0}, "how_its_cells_were_made": "A learned potential (a NEP) cooled 6 melts of about 99 atoms (starting temperature 1200 K) at 0.7 K/ps, under 0.3 GPa, and another, PET-MAD, annealed them. VASP, in r²SCAN+rVV10 without spin, then relaxed each glass's atoms and volume at 0 K. The melts were cooled under a load, which was chosen to bring six trial glasses near their measured densities. So fast a quench leaves more disorder than a real glass has, and the composition may really crystallise or unmix.", "cell": "Number 1 of 6. One cell's values scatter about the glass's.", "atoms_in_the_cell": {"As": 26, "Se": 48, "Si": 22}, "structure": {"method": "A learned potential's quench, last relaxed in r²SCAN+rVV10 by our DFT code.", "cubic_cell_side_angstrom": 14.203, "positions_angstrom": {"As": [[11.3, 8.73, 10.74], [12.41, 13.51, 8.43], [9.14, 11.67, 11.74], [6.88, 5.19, 1.16], [11.57, 10.76, 12.15], [3.49, 4.4, 2.94], [4.45, 5.18, 0.8], [7.07, 4.62, 3.53], [13.53, 13.85, 10.63], [1.88, 13.18, 2.14], [0.15, 0.49, 7.36], [5.05, 5.69, 4.39], [11.65, 7.19, 12.77], [4.99, 7.81, 3.11], [0.26, 1.68, 9.52], [1.67, 1.1, 0.94], [7.24, 10.92, 3.78], [9.21, 8.75, 12.08], [10.59, 0.98, 8.44], [3.69, 11.5, 5.54], [3.7, 12.82, 7.67], [10.81, 9.25, 13.94], [5.42, 12.55, 4.05], [9.23, 6.43, 12.87], [13.95, 12.24, 1.38], [6.71, 7.63, 1.33]], "Se": [[2.03, 7.8, 8.64], [10.16, 6.29, 9.0], [4.29, 3.23, 13.64], [6.0, 2.08, 9.96], [1.84, 13.97, 13.14], [9.0, 1.76, 0.68], [1.34, 4.45, 6.8], [0.7, 5.5, 0.53], [12.28, 1.27, 13.74], [8.0, 3.77, 7.24], [7.67, 7.62, 5.92], [1.9, 8.71, 1.07], [12.58, 7.63, 2.62], [1.27, 13.85, 4.4], [3.12, 6.46, 12.05], [5.25, 13.97, 0.64], [9.8, 0.54, 6.22], [4.59, 2.25, 3.12], [8.56, 11.05, 5.82], [6.37, 9.93, 10.18], [4.41, 4.29, 7.79], [4.98, 13.28, 11.17], [9.35, 3.31, 10.69], [11.15, 4.59, 1.09], [14.09, 5.43, 10.15], [11.66, 3.04, 7.72], [2.53, 1.9, 10.37], [11.88, 12.45, 4.65], [7.49, 11.43, 13.46], [9.95, 10.42, 8.6], [13.09, 6.93, 6.69], [1.68, 7.04, 4.14], [10.36, 12.55, 1.15], [4.05, 10.75, 13.32], [13.53, 4.17, 3.88], [11.92, 1.34, 3.16], [9.56, 14.02, 11.76], [6.62, 5.86, 10.26], [10.42, 5.52, 4.83], [7.41, 13.26, 8.69], [0.19, 10.55, 3.04], [8.87, 7.92, 2.37], [3.64, 0.92, 6.86], [4.83, 9.59, 6.53], [6.72, 0.05, 5.1], [0.31, 10.94, 6.74], [0.38, 8.57, 12.11], [0.93, 12.13, 10.13]], "Si": [[3.95, 13.07, 13.2], [3.98, 1.62, 1.03], [6.4, 4.05, 8.87], [9.84, 4.07, 8.58], [1.6, 7.26, 13.56], [11.86, 5.49, 3.07], [5.79, 11.28, 11.92], [8.16, 13.19, 6.5], [4.06, 2.19, 8.73], [0.2, 5.71, 5.29], [14.13, 12.0, 4.76], [1.31, 12.68, 7.92], [10.28, 0.14, 13.9], [8.46, 6.47, 4.09], [6.19, 9.0, 4.79], [0.59, 7.15, 2.13], [12.08, 13.32, 2.54], [11.15, 2.31, 1.25], [8.85, 5.55, 10.75], [0.52, 6.15, 8.1], [1.37, 7.08, 10.69], [8.18, 11.28, 9.53]]}}, "density": {"method": "The volume that VASP's r²SCAN+rVV10 gave after the learned potential's quench.", "known_error": "It was about 4% under the measured density in 32 chalcogenide glasses and films.", "g_per_cm3": 3.68}, "thermal_conductivity": {"method": "Calculated by the harmonic theory of Allen and Feldman, in r²SCAN+rVV10 without spin, by our plane-wave PAW DFT code. That relaxed the cell's atoms again at its volume, to 0.003 eV/Å, and found its force constants by perturbation theory, at 300 eV and Γ. They were interpolated to 4×4×4 wavevectors, with the long-ranged forces of the Born charges. A mode's diffusivity sums its couplings to the others by the heat flux, and we gave that sum's delta function a Gaussian's standard deviation of 0.53 meV, which is four spacings of the lower half of the modes. The modes have Bose–Einstein statistics, and the structure is frozen at every temperature. Anharmonicity, the long free paths of sound waves, any electrons' heat and a film's interfaces are left out.", "known_error": "It usually reads low, and it failed its check on changes. For about 35 chalcogenide glasses and films at room temperature, it gave a median of about 0.75 of the measured value, and 0.6 to 1.15 for eight in ten. Most bulk selenides read about 0.7, as did Ge₂Sb₂Te₅, the best-measured film, while one laboratory's films and two Te-rich glasses mostly read high. It followed the changes among bulk Ge–Ga–Se glasses, but among like tellurides it did worse than assuming none. Other temperatures are unchecked, and many such glasses soften or crystallise below 600 K.", "at_300_k_w_per_m_k": 0.16, "along_x_y_and_z_at_300_k_w_per_m_k": [0.125, 0.126, 0.229], "by_temperature_w_per_m_k": {"100 K": 0.128, "150 K": 0.142, "200 K": 0.151, "250 K": 0.156, "300 K": 0.16, "400 K": 0.164, "500 K": 0.165, "600 K": 0.167}}, "dielectric_response": {"method": "Perturbation theory in r²SCAN+rVV10 by our DFT code, on one shifted k-point, with the ions' part from the harmonic modes at Γ. One soft mode can dominate that part in a cell.", "known_error": "These weren't checked against measurements, and defect levels in a quenched cell's gap can inflate them. In 99 chalcogenide cells the electronic constant was a median 6% above that of a method in VASP, and the static one 9%.", "electronic_dielectric_constant": 5.7, "static_dielectric_constant": 7.13, "mean_born_charges_e": {"As": 0.29, "Se": -1.16, "Si": 2.19}}, "run_times": ["r²SCAN+rVV10 relaxation, perturbation theory with a field and Allen–Feldman sums in our DFT code (96 atoms): 891 s on 16 vCPUs (AMD EPYC)."]}